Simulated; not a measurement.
{"material": "I4/mcm Ta₂Ni(211) on Fm-3m PtIn₂(110)", "family": "joints between two conductors", "design": {"substrate": "PtIn2", "film": "Ta2Ni", "fit": 1}, "method": "One abrupt interface between two stoichiometric slabs in vacuum, at 0 K, with the film strained to the substrate. Indices are on the axes of each space group's standard setting. Each crystal was relaxed beforehand in r²SCAN+rVV10 in VASP. The learned potential PET-MAD ranked its faces and endings, and with D3 chose the arrangement, and but for magnetic metals and some other magnets set the film's thinning and inner displacements and each slab's far face, which DFT holds as they are. r²SCAN+rVV10 in our DFT code (PAW, 480 eV, dipole correction) relaxed up to 6 Å on each side of the interface, and the same atoms of each slab alone, for up to three pairs of endings. The values are those of the pair with the highest work of separation less the cost of its two cuts, which is the potential's less what the bare slabs gain in DFT.", "check_against_measurements": {"summary": "The works were compared with published values for 30 pairs. The 6 pairs of solid elements, whose values rest on estimated surface energies, were 0.27 J/m² off (root mean square), but the 24 of a metal on a carbide, nitride or boride, mostly measured as liquid drops and then raised by 28% (the median by which the solid metals' calculated surface energies exceed their liquids' measured surface tensions), were 1.3 J/m² too high on average, and their differences hardly beat predicting none (1.15 against 1.26 J/m²). The work functions of 41 faces, nearly all of elements, were 0.31 eV off, and 0.11 eV too low on average. Works between other compounds, and the distance, are unchecked. About a fifth of the library was added after this comparison: most of its magnets, ordered alloys and semimetals, every crystal of over 24 atoms, and those with Pr, Nd or a noble gas.", "properties": {"work of separation": {"bar": "missed, with an error in a change of 1.18 J/m², against a bar of 0.45 and 1.44 for predicting no change", "least_change_taken_as_resolved": "1.45 J/m²"}, "contact potential": {"bar": "missed, with an error in a change of 0.41 eV, against a bar of 0.30 and 0.82 for predicting no change", "least_change_taken_as_resolved": "0.45 eV"}}}, "warnings": ["Nothing tests how far the two crystals would react in time, or whether this interface could be grown. Other faces, endings or oxygen contents can give very different values."], "caution": "Some of these results are doubtful; see the notes after them.", "substrate": {"formula": "PtIn2", "space_group": "Fm-3m", "lattice_lengths_A": [6.387, 6.387, 6.387], "face": "(110)", "cells_in_the_ending": 1, "outer_planes_before_relaxing": "PtIn₂, PtIn₂ at 2.3 Å", "on_the_relaxed_bare_face": "each element's outermost atom lies at a depth of 0.0 Å for In and 0.2 Å for Pt", "bare_work_function_eV": 4.48}, "film": {"formula": "Ta2Ni", "space_group": "I4/mcm", "lattice_lengths_A": [6.167, 6.167, 4.831], "face": "(211)", "cells_in_the_ending": 1, "outer_planes_before_relaxing": "TaNi, Ta₂ at 0.6 Å, TaNi at 1.1 Å, TaNi at 2.5 Å", "on_the_relaxed_bare_face": "each element's outermost atom lies at a depth of 0.0 Å for Ni and 0.3 Å for Ta", "note": "The lattice lengths are the unstrained crystal's, and the bare levels the strained film's.", "bare_work_function_eV": 4.56}, "fit": "3 cells of Ta₂Ni(211) on 4 of PtIn₂(110), with [01-1] along [1-1-2], in 115.4 Å² and 162 atoms; the film is strained by +0.9% and −0.6% in the plane and +0.1% along its normal", "values": {"work_of_separation_J_per_m2": 3.11, "shortest_distance_across_A": 2.57, "contact_potential_eV": 0.08}, "standard_errors": {"work_of_separation_J_per_m2": 0.06, "contact_potential_eV": 0.11, "shortest_distance_across_A": 0.04}, "definitions": {"work_of_separation_J_per_m2": "The energy to part the interface into two relaxed slabs, with the film still strained.", "shortest_distance_across_A": "The shortest distance between an atom of the substrate and one of the film.", "contact_potential_eV": "The film's work function less the substrate's, on the bare faces that join.", "standard_errors": "Rough allowances for tied endings, a field in a slab, charge in r²SCAN's bands or a semimetal's gap on the k-mesh. They aren't statistical, and leave out the method's own error."}, "search": ["the learned potential PET-MAD, with D3's dispersion, relaxed 30 placings of 3 pairs of endings, and has a work of separation of 3.23 J/m² for this one", "PtIn₂ ends, before relaxing and in one cell of its face, in PtIn₂, PtIn₂ at 2.3 Å", "Ta₂Ni ends, before relaxing and in one cell of its face, in TaNi, Ta₂ at 0.6 Å, TaNi at 1.1 Å, TaNi at 2.5 Å"], "other_endings": ["in the same DFT with Ta₂Ni ending in Ni, TaNi at 1.3 Å, Ta₂ at 1.8 Å, TaNi at 2.3 Å, which ranks 0.08 J/m² behind: contact potential −0.15 eV and work of separation 3.24 J/m², with a bare work function of 4.33 eV for Ta₂Ni and Ni–In nearest across (its joined cell's furthest atom, of Pt, moved 2.53 Å; less sure, for a rearranged joined cell)", "in the same DFT with Ta₂Ni ending in Ta, Ta₂ at 0.4 Å, TaNi at 0.9 Å, TaNi at 2.3 Å, which ranks 0.15 J/m² behind: contact potential −0.19 eV and work of separation 3.14 J/m², with a bare work function of 4.29 eV for Ta₂Ni and Ta–Pt nearest across (its joined cell's furthest atom, of In, moved 0.89 Å)", "another pair of endings ties with the first, in this ranking or in the potential's alone, so its values could have come first"], "bonding": "shortest distance across 2.57 Å (Ni–In, the film's atom first); contacts within 1.17 times their covalent radii and 0.7 Å of both atoms' shortest: Ni–In 4.3 per nm² at 2.57–2.99 Å, Ni–Pt 5.2 per nm² at 2.57–2.84 Å, Ta–Pt 8.7 per nm² at 2.58–2.94 Å, Ta–In 15.6 per nm² at 2.83–3.19 Å", "structure": {"cell_A": [[4.516, 6.387, 0.0], [-13.548, 6.387, 0.0], [0.0, 0.0, 38.4]], "symbols": "Pt In In Pt In In Pt In In Pt In In Pt In In Pt In In Pt In In Pt In In Pt In In Pt In In Pt In In Pt In In Pt In In Pt In In Pt In In Pt In In Pt In In Pt In In Pt In In Pt In In Pt In In Pt In In Pt In In Pt In In Ni Ta Ta Ta Ta Ni Ni Ta Ta Ta Ta Ni Ni Ta Ta Ta Ta Ni Ni Ta Ta Ta Ta Ni Ni Ta Ta Ta Ta Ni Ni Ta Ta Ta Ta Ni Ni Ta Ta Ta Ta Ni Ni Ta Ta Ta Ta Ni Ni Ta Ta Ta Ta Ni Ni Ta Ta Ta Ta Ni Ni Ta Ta Ta Ta Ni Ni Ta Ta Ta Ta Ni Ni Ta Ta Ta Ta Ni Ni Ta Ta Ta Ta Ni Ni Ta Ta Ta Ta Ni", "substrate_atoms": 72, "positions_from_the_learned_potential_A": [[-6.78, 9.58, 7.43], [-9.03, 11.12, 7.32], [-9.03, 8.03, 7.31], [-9.03, 6.38, 9.56], [-6.78, 7.97, 9.6], [-6.77, 11.19, 9.6], [-6.77, 9.58, 11.83], [-9.03, 11.18, 11.83], [-9.03, 7.98, 11.83], [-9.02, 6.4, 14.09], [-6.78, 8.03, 14.12], [-6.76, 11.19, 14.09], [-6.84, 9.67, 16.39], [-9.08, 11.25, 16.3], [-9.01, 7.88, 16.41], [-9.06, 5.93, 18.88], [-7.09, 8.34, 18.72], [-7.13, 11.52, 18.55], [-2.26, 9.58, 7.43], [-9.03, 4.73, 7.32], [-4.52, 8.03, 7.31], [-4.52, 6.38, 9.56], [-2.26, 7.97, 9.6], [-6.77, 4.8, 9.6], [-2.26, 9.58, 11.83], [-9.03, 4.79, 11.83], [-4.52, 7.98, 11.83], [-4.52, 6.41, 14.08], [-2.28, 7.99, 14.07], [-6.77, 4.82, 14.06], [-6.75, 3.25, 16.29], [-9.04, 4.79, 16.38], [-4.56, 8.04, 16.36], [-4.61, 7.3, 19.0], [-2.03, 7.84, 18.33], [-6.46, 4.95, 18.47], [-11.29, 9.58, 7.43], [-0.0, 4.73, 7.32], [-0.0, 1.64, 7.31], [-9.03, 12.77, 9.56], [-11.29, 7.97, 9.6], [2.26, 4.8, 9.6], [2.26, 3.19, 11.83], [-0.0, 4.79, 11.83], [0.0, 1.6, 11.83], [0.01, 0.01, 14.06], [-11.27, 7.98, 14.08], [2.25, 4.79, 14.07], [-11.23, 9.58, 16.28], [-0.01, 4.78, 16.37], [0.05, 1.62, 16.32], [-0.13, 1.21, 18.97], [-10.97, 8.21, 18.66], [2.42, 4.75, 18.54], [-2.26, 3.19, 7.43], [-4.52, 4.73, 7.32], [-0.0, 8.03, 7.31], [-0.0, 6.38, 9.56], [-2.26, 1.58, 9.6], [-2.26, 4.8, 9.6], [-2.26, 3.19, 11.83], [-4.52, 4.79, 11.83], [0.0, 7.98, 11.83], [-0.02, 6.35, 14.04], [-2.25, 1.58, 14.07], [-2.27, 4.77, 14.09], [-2.27, 3.15, 16.35], [-4.46, 4.88, 16.32], [-0.03, 7.99, 16.15], [-0.11, 5.71, 18.92], [-2.8, 1.44, 18.5], [-2.53, 4.57, 18.66], [-3.68, 9.56, 31.09], [-4.48, 5.2, 30.72], [-1.19, 5.89, 30.44], [-1.2, 8.87, 30.38], [-7.11, 5.28, 30.06], [-3.26, 7.35, 30.06], [-2.97, 5.31, 28.72], [-3.71, 9.52, 28.55], [-5.09, 3.84, 28.18], [-5.03, 6.76, 28.1], [-1.86, 7.45, 27.78], [-7.15, 5.33, 27.54], [-6.81, 3.23, 26.35], [-3.04, 5.36, 26.15], [-4.39, 8.18, 25.83], [-4.36, 2.57, 25.72], [-5.69, 5.38, 25.4], [-1.93, 7.52, 25.18], [-1.57, 5.43, 23.97], [-6.88, 3.29, 23.75], [-3.7, 4.0, 23.46], [-3.64, 6.9, 23.36], [-0.48, 7.61, 22.99], [-5.79, 5.45, 22.83], [-5.5, 3.39, 21.53], [-1.62, 5.55, 21.39], [-3.05, 8.3, 21.1], [-7.6, 4.83, 21.08], [-4.37, 5.47, 20.83], [-0.48, 7.76, 20.38], [-8.19, 11.69, 31.09], [-8.99, 7.33, 30.72], [-5.71, 8.02, 30.44], [-5.72, 11.0, 30.38], [-11.63, 7.4, 30.06], [-7.77, 9.48, 30.06], [-7.49, 7.44, 28.72], [-8.23, 11.65, 28.55], [-9.61, 5.97, 28.18], [-9.54, 8.89, 28.1], [-6.37, 9.58, 27.78], [-11.67, 7.45, 27.54], [-11.32, 5.36, 26.35], [-7.56, 7.49, 26.15], [-8.9, 10.31, 25.83], [-8.87, 4.7, 25.72], [-10.22, 7.52, 25.41], [-6.45, 9.65, 25.19], [-6.1, 7.54, 24.01], [-11.4, 5.41, 23.77], [-8.24, 6.11, 23.46], [-8.19, 9.01, 23.41], [-5.02, 9.71, 23.0], [-10.34, 7.56, 22.85], [-10.04, 5.43, 21.51], [-6.15, 7.65, 21.48], [-7.58, 10.29, 21.16], [-12.04, 6.95, 21.06], [-8.87, 7.61, 20.91], [-5.09, 9.78, 20.19], [0.84, 7.43, 31.09], [0.04, 3.07, 30.72], [-10.22, 10.15, 30.44], [3.31, 6.74, 30.38], [-2.6, 3.15, 30.06], [1.26, 5.22, 30.06], [1.54, 3.18, 28.72], [0.8, 7.4, 28.55], [-0.58, 1.72, 28.18], [-0.51, 4.63, 28.1], [2.66, 5.33, 27.78], [-2.64, 3.2, 27.54], [-2.29, 1.1, 26.35], [1.47, 3.23, 26.15], [0.13, 6.05, 25.83], [0.16, 0.44, 25.72], [-1.17, 3.26, 25.37], [2.57, 5.39, 25.18], [-10.65, 9.68, 23.98], [-2.33, 1.18, 23.75], [0.78, 1.88, 23.42], [0.87, 4.79, 23.3], [-9.54, 11.85, 23.01], [-1.21, 3.36, 22.74], [-0.93, 1.25, 21.51], [-10.7, 9.76, 21.41], [1.57, 6.18, 21.08], [-3.0, 2.79, 21.09], [0.19, 3.37, 20.53], [-9.47, 11.85, 20.37]], "relaxed_positions_A": [[-6.78, 9.58, 7.43], [-9.03, 11.12, 7.32], [-9.03, 8.03, 7.31], [-9.03, 6.38, 9.56], [-6.78, 7.97, 9.6], [-6.77, 11.19, 9.6], [-6.77, 9.58, 11.83], [-9.03, 11.18, 11.83], [-9.03, 7.98, 11.83], [-9.02, 6.41, 14.1], [-6.79, 8.02, 14.13], [-6.74, 11.19, 14.09], [-6.83, 9.65, 16.4], [-9.07, 11.23, 16.27], [-9.01, 7.89, 16.41], [-9.09, 5.91, 18.95], [-7.08, 8.33, 18.74], [-7.16, 11.5, 18.54], [-2.26, 9.58, 7.43], [-9.03, 4.73, 7.32], [-4.52, 8.03, 7.31], [-4.52, 6.38, 9.56], [-2.26, 7.97, 9.6], [-6.77, 4.8, 9.6], [-2.26, 9.58, 11.83], [-9.03, 4.79, 11.83], [-4.52, 7.98, 11.83], [-4.53, 6.39, 14.09], [-2.31, 8.0, 14.08], [-6.78, 4.81, 14.08], [-6.75, 3.23, 16.34], [-9.04, 4.79, 16.38], [-4.55, 8.02, 16.35], [-4.59, 7.32, 19.04], [-2.01, 7.78, 18.37], [-6.47, 4.9, 18.53], [-11.29, 9.58, 7.43], [-0.0, 4.73, 7.32], [-0.0, 1.64, 7.31], [-9.03, 12.77, 9.56], [-11.29, 7.97, 9.6], [2.26, 4.8, 9.6], [2.26, 3.19, 11.83], [0.0, 4.79, 11.83], [0.0, 1.6, 11.83], [-0.0, 0.01, 14.07], [-11.3, 7.99, 14.1], [2.25, 4.78, 14.09], [-11.23, 9.59, 16.35], [-0.04, 4.78, 16.36], [0.04, 1.61, 16.35], [-0.16, 1.3, 19.05], [-10.97, 8.2, 18.7], [2.45, 4.76, 18.58], [-2.26, 3.19, 7.43], [-4.52, 4.73, 7.32], [-0.0, 8.03, 7.31], [-0.0, 6.38, 9.56], [-2.26, 1.58, 9.6], [-2.26, 4.8, 9.6], [-2.26, 3.19, 11.83], [-4.52, 4.79, 11.83], [0.0, 7.98, 11.83], [-0.02, 6.36, 14.04], [-2.26, 1.58, 14.07], [-2.26, 4.76, 14.1], [-2.3, 3.13, 16.36], [-4.49, 4.85, 16.33], [-0.05, 7.97, 16.16], [-0.1, 5.71, 18.93], [-2.84, 1.46, 18.52], [-2.51, 4.53, 18.7], [-3.65, 9.53, 31.14], [-4.45, 5.17, 30.77], [-1.17, 5.86, 30.5], [-1.18, 8.84, 30.44], [-7.09, 5.25, 30.12], [-3.23, 7.32, 30.12], [-2.95, 5.28, 28.78], [-3.69, 9.49, 28.6], [-5.07, 3.81, 28.23], [-5.0, 6.73, 28.16], [-1.83, 7.42, 27.84], [-7.13, 5.3, 27.6], [-6.79, 3.2, 26.41], [-3.02, 5.33, 26.21], [-4.36, 8.15, 25.88], [-4.33, 2.54, 25.77], [-5.68, 5.37, 25.45], [-1.91, 7.49, 25.23], [-1.56, 5.44, 24.0], [-6.86, 3.27, 23.81], [-3.68, 4.01, 23.51], [-3.63, 6.91, 23.37], [-0.45, 7.6, 23.03], [-5.79, 5.45, 22.88], [-5.49, 3.38, 21.57], [-1.61, 5.57, 21.41], [-3.06, 8.35, 21.11], [-7.57, 4.85, 21.13], [-4.36, 5.49, 20.86], [-0.48, 7.76, 20.44], [-8.17, 11.66, 31.14], [-8.97, 7.3, 30.77], [-5.68, 7.99, 30.5], [-5.7, 10.97, 30.44], [-11.61, 7.37, 30.12], [-7.75, 9.45, 30.12], [-7.47, 7.41, 28.78], [-8.2, 11.62, 28.6], [-9.59, 5.94, 28.23], [-9.52, 8.86, 28.16], [-6.35, 9.55, 27.84], [-11.65, 7.42, 27.6], [-11.3, 5.33, 26.41], [-7.53, 7.46, 26.21], [-8.88, 10.28, 25.88], [-8.85, 4.67, 25.77], [-10.21, 7.5, 25.45], [-6.43, 9.62, 25.23], [-6.09, 7.54, 24.06], [-11.39, 5.4, 23.82], [-8.25, 6.11, 23.52], [-8.17, 9.01, 23.42], [-5.01, 9.7, 23.02], [-10.33, 7.57, 22.88], [-10.02, 5.43, 21.55], [-6.15, 7.67, 21.51], [-7.58, 10.28, 21.12], [-12.02, 6.94, 21.08], [-8.86, 7.62, 20.93], [-5.07, 9.81, 20.23], [0.86, 7.4, 31.14], [0.06, 3.04, 30.77], [-10.2, 10.12, 30.5], [3.34, 6.71, 30.44], [-2.58, 3.12, 30.12], [1.28, 5.19, 30.12], [1.57, 3.15, 28.78], [0.83, 7.37, 28.6], [-0.56, 1.69, 28.23], [-0.49, 4.6, 28.16], [2.68, 5.3, 27.84], [-2.61, 3.17, 27.6], [-2.27, 1.07, 26.41], [1.5, 3.2, 26.21], [0.15, 6.02, 25.88], [0.18, 0.41, 25.77], [-1.17, 3.26, 25.42], [2.59, 5.37, 25.22], [-10.62, 9.67, 24.01], [-2.31, 1.17, 23.81], [0.79, 1.88, 23.47], [0.89, 4.79, 23.32], [-9.5, 11.85, 23.03], [-1.22, 3.37, 22.78], [-0.91, 1.27, 21.57], [-10.65, 9.77, 21.42], [1.6, 6.19, 21.07], [-2.99, 2.79, 21.11], [0.22, 3.41, 20.59], [-9.45, 11.87, 20.42]], "largest_force_eV_per_A": 0.031}, "notes_on_the_results": {"warnings": ["The joined cell has rearranged, moving an atom of Pt in PtIn₂ by 1.4 Å, and another search could end elsewhere."]}, "run_times": ["structure search with the learned potential PET-MAD and D3 (162 atoms): 279 s on 16 vCPUs (AMD EPYC).", "r²SCAN+rVV10 relaxation of a slab in our DFT code, 7 runs (72 to 162 atoms): 102 to 1,121 s each on 16 vCPUs (AMD EPYC, Intel Xeon).", "r²SCAN+rVV10 single point of a slab in our DFT code, 7 runs (72 to 162 atoms): 50 to 894 s each on 16 vCPUs (AMD EPYC, Intel Xeon)."]}